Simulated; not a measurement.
{"material": "amorphous Be₀.₅Si₀.₅O₁.₀₉N₀.₂₇ on monolayer MoS₂", "family": "amorphous insulators on monolayer channels", "design": {"channel": "MoS2", "host": "Be", "guest": "Si", "share": 0.5, "nitrogen": 0.2}, "what": "one cell of amorphous Be₀.₅Si₀.₅O₁.₀₉N₀.₂₇", "formula": "Be28N16O60Si28", "method": "Quenched from the melt with the learned potential PET-MAD, which also gave the vibrations, and relaxed with its cell in r²SCAN (our DFT code). The gap with vibrations is from one snapshot, so its difference from the gap at rest is noisy. A gap is at Γ. It passes over one filled level for every 20 anions, and up to as many empty ones that are spread over fewer than ten atoms. The optical permittivity is from r²SCAN in VASP.", "check_against_measurements": {"summary": "This method failed its check, against 20 barriers for holes by photoemission on MoS₂ and WS₂ of one or more layers. A change of insulator was 1.31 eV off (root mean square), where 0.5 was allowed and predicting no change gives 1.28. The values were 1.0 eV off, and the worst, one each of TiO₂ and ZnO, 2.5 eV. Three changes of channel on silica were 0.95 eV off, against 0.57. Six conduction edges by internal photoemission were from 0.4 eV too low to 1.4 eV too high. These figures are from before hydrogen was tethered to the anions in the melt. The channel's gap, which the barrier for electrons subtracts, is unchecked, as are the density, the permittivity and the bonds.", "properties": {}}, "caveats": ["By our own rule, a cell is partly crystallised if its cations' strongest Bragg peak is over half a perfect crystal's. Glassy ones have 0.15 to 0.4 of it, and some lie between.", "The hybrid's gaps of these glasses can miss those of real films by about 2 eV either way. Silica's is 9.9 eV against a measured 8.9 (Afanas'ev and Stesmans, 2000)."], "quench_ps": 14.7, "partly_crystallised": false, "density_g_cm3": 2.298, "optical_permittivity_zz": 2.514, "gap_ev": {"r2scan": 4.254, "hse06": 5.207, "dielectric_dependent_pbe0": 7.276, "dielectric_dependent_pbe0_with_vibrations": 7.051}, "cations": {"Be": {"anions_around": 3.25, "median_bond_angstrom": 1.611}, "Si": {"anions_around": 4.0, "median_bond_angstrom": 1.656}}, "largest_force_left_ev_angstrom": 0.029, "structure_from_learned_potential": {"lattice_angstrom": [[11.768, 0.0, 0.0], [0.0, 11.768, 0.0], [0.0, 0.0, 11.768]], "sites_fractional": [["Si", 0.4766, 0.7059, 0.6619], ["Be", 0.5799, 0.7019, 0.4438], ["N", 0.0119, 0.4019, 0.0295], ["O", 0.2595, 0.415, 0.0419], ["O", 0.6007, 0.6852, 0.7162], ["O", 0.6355, 0.0373, 0.333], ["Si", 0.1951, 0.5711, 0.2992], ["Si", 0.5599, 0.1172, 0.8257], ["Be", 0.7314, 0.8206, 0.0624], ["O", 0.145, 0.2794, 0.1664], ["O", 0.8011, 0.7348, 0.6212], ["Be", 0.9703, 0.3395, 0.7612], ["N", 0.6592, 0.1398, 0.5169], ["Si", 0.7554, 0.2578, 0.8695], ["O", 0.3119, 0.6349, 0.2698], ["O", 0.4169, 0.3692, 0.2828], ["Be", 0.4342, 0.6696, 0.2458], ["O", 0.9316, 0.2131, 0.2078], ["Be", 0.2241, 0.0624, 0.7998], ["N", 0.4588, 0.7787, 0.1636], ["O", 0.0519, 0.2823, 0.6792], ["O", 0.8247, 0.2124, 0.4014], ["O", 0.1172, 0.0745, 0.5811], ["Be", 0.1823, 0.8754, 0.9145], ["O", 0.867, 0.4057, 0.2956], ["O", 0.1835, 0.5535, 0.7757], ["N", 0.6614, 0.3779, 0.4207], ["Si", 0.0426, 0.7697, 0.2806], ["Si", 0.3676, 0.3926, 0.9631], ["O", 0.4012, 0.799, 0.7407], ["O", 0.8203, 0.5164, 0.9484], ["Si", 0.9175, 0.88, 0.926], ["Be", 0.8101, 0.8391, 0.3752], ["N", 0.4777, 0.7585, 0.531], ["N", 0.6981, 0.1441, 0.7935], ["Be", 0.3213, 0.1562, 0.3884], ["Si", 0.1379, 0.4056, 0.1038], ["Be", 0.6004, 0.4686, 0.4985], ["Si", 0.5769, 0.2503, 0.0428], ["Si", 0.6731, 0.6796, 0.2719], ["O", 0.0382, 0.2895, 0.3937], ["O", 0.2894, 0.9089, 0.5656], ["Si", 0.1145, 0.1658, 0.6782], ["Be", 0.153, 0.3409, 0.4083], ["O", 0.6394, 0.6004, 0.518], ["Si", 0.358, 0.2564, 0.7565], ["Be", 0.7437, 0.4432, 0.3434], ["Be", 0.8539, 0.7261, 0.1494], ["N", 0.2587, 0.9178, 0.1871], ["Si", 0.0101, 0.0568, 0.9148], ["O", 0.2313, 0.0498, 0.3883], ["Si", 0.5219, 0.8728, 0.075], ["O", 0.5582, 0.2069, 0.1743], ["O", 0.2586, 0.1652, 0.7144], ["Be", 0.307, 0.5462, 0.7944], ["O", 0.4846, 0.3547, 0.0256], ["O", 0.8292, 0.055, 0.6531], ["O", 0.3939, 0.8836, 0.3627], ["O", 0.7688, 0.5284, 0.6845], ["O", 0.5124, 0.9899, 0.7953], ["O", 0.011, 0.6726, 0.7045], ["Si", 0.5509, 0.0848, 0.4396], ["N", 0.2734, 0.9409, 0.816], ["Be", 0.2004, 0.0048, 0.5124], ["Si", 0.9185, 0.7741, 0.6879], ["Si", 0.7213, 0.2678, 0.4844], ["Be", 0.8784, 0.9658, 0.5669], ["Be", 0.104, 0.7059, 0.0175], ["N", 0.7115, 0.2889, 0.0072], ["O", 0.7514, 0.5641, 0.2966], ["Si", 0.9443, 0.5328, 0.0128], ["Be", 0.7266, 0.4213, 0.9501], ["O", 0.4285, 0.4551, 0.4864], ["O", 0.7639, 0.2941, 0.6154], ["O", 0.3497, 0.3678, 0.6776], ["O", 0.3258, 0.2814, 0.8858], ["N", 0.8752, 0.0183, 0.8937], ["O", 0.9037, 0.7794, 0.2819], ["Si", 0.0526, 0.5804, 0.8008], ["O", 0.9113, 0.5926, 0.137], ["O", 0.0927, 0.0644, 0.208], ["O", 0.0948, 0.6596, 0.344], ["Si", 0.4157, 0.8812, 0.4958], ["Be", 0.2015, 0.8234, 0.1092], ["Be", 0.483, 0.2606, 0.2742], ["Si", 0.4145, 0.9054, 0.8401], ["O", 0.5716, 0.429, 0.6332], ["O", 0.0875, 0.7623, 0.1474], ["O", 0.027, 0.1647, 0.0123], ["O", 0.6424, 0.9019, 0.0236], ["Si", 0.3404, 0.3947, 0.3912], ["O", 0.435, 0.8699, 0.966], ["O", 0.3873, 0.4977, 0.8801], ["Be", 0.7002, 0.4011, 0.6851], ["O", 0.5335, 0.1462, 0.9579], ["Si", 0.0518, 0.1797, 0.1534], ["N", 0.2146, 0.4623, 0.3896], ["O", 0.214, 0.7735, 0.9875], ["Si", 0.7064, 0.6379, 0.6352], ["O", 0.4794, 0.1977, 0.7441], ["O", 0.2748, 0.2713, 0.4325], ["O", 0.9631, 0.8783, 0.6151], ["O", 0.1338, 0.515, 0.1855], ["Si", 0.4389, 0.4564, 0.6237], ["N", 0.7206, 0.3853, 0.8178], ["Be", 0.2911, 0.8756, 0.6928], ["O", 0.5446, 0.6436, 0.3194], ["Si", 0.3909, 0.888, 0.2265], ["Be", 0.8067, 0.0505, 0.7817], ["N", 0.4536, 0.1475, 0.354], ["O", 0.4816, 0.9845, 0.1653], ["Be", 0.9698, 0.2878, 0.9719], ["Si", 0.9215, 0.2816, 0.328], ["O", 0.6964, 0.7683, 0.3809], ["N", 0.0303, 0.6231, 0.9397], ["O", 0.903, 0.2616, 0.8588], ["O", 0.4013, 0.5833, 0.677], ["O", 0.0958, 0.103, 0.8083], ["O", 0.8246, 0.9549, 0.4422], ["O", 0.4907, 0.9925, 0.5247], ["O", 0.0917, 0.8852, 0.3419], ["Be", 0.7447, 0.0563, 0.414], ["Be", 0.8627, 0.5257, 0.2367], ["O", 0.8644, 0.8218, 0.0395], ["Be", 0.7331, 0.1511, 0.6443], ["Be", 0.8218, 0.4866, 0.8052], ["N", 0.0593, 0.925, 0.9429], ["O", 0.9634, 0.4688, 0.7817], ["Be", 0.5417, 0.0845, 0.2391], ["N", 0.7148, 0.7229, 0.1484], ["Si", 0.1719, 0.9796, 0.2805], ["O", 0.88, 0.8029, 0.8182]]}, "structure_after_r2scan": {"lattice_angstrom": [[11.603, -0.128, -0.01], [-0.128, 11.771, -0.304], [-0.01, -0.304, 11.769]], "sites_fractional": [["Si", 0.473, 0.708, 0.6586], ["Be", 0.5763, 0.6961, 0.444], ["N", 0.0117, 0.4025, 0.028], ["O", 0.2618, 0.4291, 0.0465], ["O", 0.5997, 0.6975, 0.7139], ["O", 0.6411, 0.032, 0.3328], ["Si", 0.1973, 0.575, 0.3038], ["Si", 0.5534, 0.1184, 0.8215], ["Be", 0.7307, 0.8079, 0.0624], ["O", 0.1508, 0.2807, 0.1574], ["O", 0.8067, 0.7273, 0.6141], ["Be", 0.9596, 0.3374, 0.7555], ["N", 0.6686, 0.1373, 0.5182], ["Si", 0.7507, 0.2607, 0.8689], ["O", 0.3101, 0.6397, 0.2624], ["O", 0.4288, 0.371, 0.2826], ["Be", 0.433, 0.6726, 0.2366], ["O", 0.9341, 0.2171, 0.2066], ["Be", 0.2145, 0.0627, 0.7945], ["N", 0.4536, 0.7756, 0.1511], ["O", 0.044, 0.2776, 0.6754], ["O", 0.8366, 0.2177, 0.4056], ["O", 0.1065, 0.0664, 0.5732], ["Be", 0.1764, 0.8776, 0.9105], ["O", 0.8731, 0.41, 0.3021], ["O", 0.1845, 0.5496, 0.7783], ["N", 0.6654, 0.3715, 0.4243], ["Si", 0.0493, 0.7725, 0.2839], ["Si", 0.3681, 0.3967, 0.9655], ["O", 0.391, 0.7984, 0.7365], ["O", 0.8177, 0.5196, 0.9541], ["Si", 0.9097, 0.8771, 0.9278], ["Be", 0.8139, 0.8332, 0.3809], ["N", 0.4732, 0.7572, 0.5286], ["N", 0.6934, 0.1445, 0.7897], ["Be", 0.3289, 0.1626, 0.391], ["Si", 0.1379, 0.4075, 0.1045], ["Be", 0.5933, 0.4606, 0.4994], ["Si", 0.5753, 0.2516, 0.0445], ["Si", 0.6725, 0.6742, 0.2727], ["O", 0.0485, 0.297, 0.3917], ["O", 0.2852, 0.9073, 0.5594], ["Si", 0.1023, 0.1599, 0.6732], ["Be", 0.1631, 0.3504, 0.4114], ["O", 0.6328, 0.5951, 0.5195], ["Si", 0.3507, 0.2571, 0.7546], ["Be", 0.7457, 0.4403, 0.347], ["Be", 0.8556, 0.7249, 0.1542], ["N", 0.2643, 0.927, 0.184], ["Si", 0.0014, 0.0542, 0.9104], ["O", 0.2381, 0.0569, 0.3896], ["Si", 0.52, 0.8672, 0.0656], ["O", 0.5636, 0.2063, 0.1741], ["O", 0.2491, 0.1633, 0.7108], ["Be", 0.3094, 0.5462, 0.8002], ["O", 0.4822, 0.3549, 0.0303], ["O", 0.8374, 0.0587, 0.658], ["O", 0.3969, 0.8765, 0.3578], ["O", 0.7617, 0.5337, 0.6941], ["O", 0.5063, 0.9894, 0.788], ["O", 0.0163, 0.6716, 0.7085], ["Si", 0.5553, 0.084, 0.4393], ["N", 0.2646, 0.9432, 0.8111], ["Be", 0.1958, 0.0003, 0.5044], ["Si", 0.9206, 0.7688, 0.6905], ["Si", 0.7304, 0.2676, 0.4878], ["Be", 0.8862, 0.9636, 0.5748], ["Be", 0.104, 0.7088, 0.0178], ["N", 0.71, 0.2933, 0.008], ["O", 0.7451, 0.556, 0.2925], ["Si", 0.9455, 0.5326, 0.0153], ["Be", 0.7214, 0.4243, 0.9542], ["O", 0.4397, 0.456, 0.4902], ["O", 0.7718, 0.2977, 0.6207], ["O", 0.3462, 0.3648, 0.6751], ["O", 0.3178, 0.2862, 0.8845], ["N", 0.8637, 0.0124, 0.8951], ["O", 0.9085, 0.7788, 0.286], ["Si", 0.0521, 0.5786, 0.8019], ["O", 0.9142, 0.5926, 0.1426], ["O", 0.0948, 0.0692, 0.2064], ["O", 0.1011, 0.6689, 0.3511], ["Si", 0.4144, 0.879, 0.4921], ["Be", 0.2076, 0.8265, 0.1066], ["Be", 0.4964, 0.2631, 0.28], ["Si", 0.4058, 0.9088, 0.8362], ["O", 0.5719, 0.4228, 0.6379], ["O", 0.0945, 0.762, 0.1505], ["O", 0.0236, 0.1646, 0.009], ["O", 0.6425, 0.8792, 0.0099], ["Si", 0.3496, 0.4015, 0.3889], ["O", 0.4275, 0.8797, 0.9619], ["O", 0.3925, 0.4975, 0.882], ["Be", 0.6986, 0.402, 0.6898], ["O", 0.5282, 0.1467, 0.9555], ["Si", 0.0539, 0.1808, 0.15], ["N", 0.2262, 0.4723, 0.393], ["O", 0.211, 0.7793, 0.9818], ["Si", 0.7039, 0.6379, 0.6363], ["O", 0.4724, 0.1971, 0.7436], ["O", 0.2826, 0.2804, 0.43], ["O", 0.9672, 0.8762, 0.6266], ["O", 0.1255, 0.5102, 0.1978], ["Si", 0.4398, 0.4541, 0.6291], ["N", 0.7162, 0.3865, 0.8213], ["Be", 0.2822, 0.8747, 0.6854], ["O", 0.5394, 0.6439, 0.3141], ["Si", 0.3951, 0.8878, 0.2227], ["Be", 0.8012, 0.0496, 0.7832], ["N", 0.4628, 0.1511, 0.3558], ["O", 0.4915, 0.9804, 0.1638], ["Be", 0.9675, 0.2859, 0.9695], ["Si", 0.9283, 0.2872, 0.3297], ["O", 0.6992, 0.7607, 0.3875], ["N", 0.0292, 0.6221, 0.9417], ["O", 0.8987, 0.2605, 0.8562], ["O", 0.4023, 0.5825, 0.6804], ["O", 0.0838, 0.0992, 0.8016], ["O", 0.8302, 0.9501, 0.45], ["O", 0.4905, 0.9939, 0.5209], ["O", 0.098, 0.8944, 0.3428], ["Be", 0.7476, 0.0458, 0.4212], ["Be", 0.8632, 0.5241, 0.2385], ["O", 0.8651, 0.8181, 0.0424], ["Be", 0.7393, 0.152, 0.6454], ["Be", 0.8169, 0.4905, 0.8113], ["N", 0.0533, 0.927, 0.9402], ["O", 0.9579, 0.4679, 0.7802], ["Be", 0.5499, 0.0845, 0.2387], ["N", 0.7163, 0.7206, 0.1539], ["Si", 0.176, 0.9886, 0.2779], ["O", 0.872, 0.793, 0.8196]]}, "run_times": ["r²SCAN and HSE06 on the channel in our DFT code, 2 runs (3 to 12 atoms): 8 to 30 s each on 16 vCPUs (AMD EPYC, Intel Xeon).", "melt, quench and vibrations of the glass with PET-MAD, 6 runs (132 atoms): 3,693 to 4,147 s each on 4 vCPUs (AMD EPYC).", "r²SCAN relaxation of the glass in our DFT code, 6 runs (132 atoms): 195 to 330 s each on 16 vCPUs (AMD EPYC, Intel Xeon).", "levels of the glass in our DFT code, once with HSE06 and twice with dielectric-dependent PBE0, 6 runs (132 atoms): 140 to 276 s each on 16 vCPUs (AMD EPYC, Intel Xeon).", "melt and quench of the film with PET-MAD, 16 runs (158 atoms): 1,900 to 3,773 s each on 4 vCPUs (AMD EPYC, Intel Xeon).", "relaxation of the sheet on the film with PET-MAD and D3, 16 runs (194 atoms): 597 to 996 s each on 4 vCPUs (AMD EPYC).", "r²SCAN+rVV10 relaxation of the stack in our DFT code, 16 runs (194 atoms): 61 to 322 s each on 16 vCPUs (AMD EPYC, Intel Xeon)."]}